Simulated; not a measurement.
{"formula": "TmAgSe2", "space_group": "P2_12_12_1", "property": "self-trapping of a carrier as a small polaron", "of": {"carrier": "electron"}, "method": {"name": "r²SCAN supercell at one k-point, searched from several distortions in PBEsol, with the carrier's self-interaction avoided by taking its energy from an orbital of the distorted, neutral cell and its forces from a run with a twentieth of it", "program": "VASP 6.6.1, with our DFT code for the permittivities", "known_error": "In 34 cases in oxides and halides, of which only three were free holes, it agreed with measurement on whether a carrier traps itself."}, "notes": ["A starting distortion around a single atom was calculated for Tm and Ag, and for no other element. The 4f shell of Tm is frozen, so the electron can't go into it here. If it does in the real crystal, it is trapped more deeply.", "The remaining notes are on the crystal's structure and ground state.", "Tm is calculated as trivalent, with its 4f electrons held in the core, so their moment and levels are left out. Its PAW file is pslibrary's, regenerated with an added f projector that was set by agreement with VASP.", "Tm's empty 4f level may really lie below the conduction band, and narrow the gap.", "r²SCAN puts Cu's and Ag's filled d levels too high, so such a compound's gap is typically 0.6 to 1.1 eV too narrow, and can close."], "values": {"trapping_energy_eV": 0.0}, "structure": {"cell": {"a": 4.169, "b": 6.803, "c": 13.614}, "sites": [["Ag", "4a", 0.0122, 0.208, 0.3761], ["Tm", "4a", 0.2275, 0.7098, 0.3715], ["Se", "4a", 0.2271, 0.585, 0.7258], ["Se", "4a", 0.2324, 0.9846, 0.5276]], "relaxed_in": "r²SCAN", "starting_structure": "a calculated one from the Materials Project"}, "ground_state": {"method": "r²SCAN", "program": "our DFT code", "energy_above_hull_meV_per_atom": 5, "magnetic_order_without_4f_moments": "none"}, "notes_on_the_results": {"notes": ["The supercell has 64 atoms, and its images lie 10.8 Å apart. In that cell, at one mean-value k-point, away from Γ, VASP relaxed three starting distortions with PBEsol, in which none bound the electron, and then the likeliest of them with r²SCAN. In r²SCAN, at that k-point, the undistorted cell's lowest empty orbital is 63% on Tm, 19% on Ag and 17% on Se, counting only what lies within spheres about the atoms, which would miss much of it if it is s-like.", "No self-trapped electron was found. From the likeliest starting structure it spread too far to count as localised in both functionals, even when the forces that it exerts on the atoms were artificially increased. So the trapping energy is given as 0. A large polaron, wider than the cell, isn't ruled out.", "The remaining notes are on the crystal's structure and ground state.", "The crystal lies 5 meV per atom above another structure of this formula, one built by analogy with a form of TmAgTe₂, in space group P-42_1m."]}, "run_times": {"this_property": ["Our DFT code, r²SCAN single point (16 atoms, 24 k-points): 23 s on 4 vCPUs (AMD EPYC).", "Our DFT code, r²SCAN DFPT Γ-point phonons, permittivity and Born charges with their ground state (16 atoms, 48 k-points, 960-point k-mesh for the field's response in a reduced basis): 4.7 min on one H100 GPU.", "pydefect, finite-size charge corrections: 2 s on 4 vCPUs (AMD EPYC)."]}}